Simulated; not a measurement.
{"material": "Pb(001) on Mo₂N(001) (anti-anatase structure)", "family": "metal films on conducting carbides and nitrides", "design": {"metal": "Pb(001)", "substrate": "Mo2N(001)"}, "interface": "Pb(001) on Mo₂N(001) (anti-anatase structure)", "metal_structure": "fcc", "model": "A clean film on a clean face, at 0 K. It is strained to a common cell with at least six of its atoms to a layer, and never to a smaller one or a multiple of that, even where the two lattices match, so it usually meets the face at many different sites. The work of adhesion is the work to part them, or twice the metal's surface energy if that is less. The contact angle follows from it by the Young–Dupré equation.", "method": "r²SCAN+rVV10 with PAW at 450 eV, in the DFT code. The learned potential PET-MAD searched for the face's reconstruction and the film's placing, and DFT relaxed the lowest that it found, with the ceramic's lower half held and the film's outer layers rigid. There is no dipole correction. Each material's crystal and surface energy, and an insulator's band edges, were calculated once beforehand, and aren't among this design's timed runs.", "check_against_measurements": {"summary": "The work of adhesion was compared with published wetting, mostly read at second hand (Samsonov 1980, Xiao 1996, Nicholas 1998, Frage 2002, and others). Nearly all is of liquid drops, whose works were divided by 0.78, the median ratio of the liquids' measured tensions to the calculated surface energies. Only six pairs on these crystals were scored, too few for a verdict. Changes between Ag, Cu, Co and Ni on TiN were 0.89 J/m² off, against 1.68 for predicting none. The one change of substrate was 2.7 J/m² off, against a single doubtful angle for Co on ZrN, so the least change is supported only for a change of metal. On TiN and TiC, Ag, Cu, Co and Sn came out 0.5 to 1.2 J/m² too high. Pairs that reacted in the laboratory or were disputed were left out, though some are allowed here, such as Co on TiC. The angle was not scored, and the height is unchecked. Those six are all on the rock salt structure. Two that were found later, Cu on Mo₂C and Ag on Ti₂SnC, were missed by 0.1 and 0.2 J/m². The second was calculated to wet fully, so its value is just twice silver's surface energy. The other structures are unchecked, as are films of Sb, Bi and compounds.", "properties": {"work of adhesion": {"bar": "missed, with an error in a change of 1.30 J/m² where at most 0.45 was allowed, on 4 independent changes where 8 were needed", "least_change_taken_as_resolved": "1.5 J/m²"}}}, "known_limit": "The work to part is the strained film's, while the metal's surface energy is the unstrained one. The contact angle, the cap on the work of adhesion and any interface energy therefore mix the two, and may be biased where the strain changes the film's area by over 5%, as it does in this cell. The size of that bias wasn't calculated.", "caution": "Some of these results are doubtful; see the notes after them.", "work_of_adhesion_J_per_m2": 0.93, "work_to_part_J_per_m2": 1.77, "work_to_part_before_sides_relax_J_per_m2": 2.19, "work_to_part_by_PET_MAD_J_per_m2": 1.3, "given_back_as_sides_relax_J_per_m2": {"film": 0.27, "ceramic": 0.15}, "contact_angle_degrees": 0, "metal_surface_energy_J_per_m2": 0.47, "ceramic_surface_energy_mean_of_both_faces_J_per_m2": 2.3, "first_layer_above_highest_ceramic_atom_angstrom": 2.37, "first_layer_to_nearest_ceramic_atom": {"Pb–Mo": {"least_angstrom": 2.88, "mean_angstrom": 3.09, "film_atoms": 8, "film_atoms_near_the_least": 6, "near_means_within_angstrom": 0.35}, "Pb–N": {"least_angstrom": 2.7, "mean_angstrom": 3.16, "film_atoms": 8, "film_atoms_near_the_least": 4, "near_means_within_angstrom": 0.35}}, "in_the_top_angstrom_of_a_cell_of_the_bare_face": "1 N and 2 Mo", "area_angstrom2": 90.2, "film_principal_strains": [-0.0413, -0.0413], "angle_as_laid_between_film_shortest_in_plane_bond_and_face_shortest_repeat_degrees": 18.4, "k_mesh": [3, 3, 1], "crystals": ["Mo₂N is indexed in I41/amd, with a = 4.248 Å, c = 7.903 Å, as DFT relaxed it. It started from the Crystallography Open Database's entry 1541975, which PET-MAD relaxed first."], "structure_relaxed_by_PET_MAD": {"cell_angstrom": [[4.248, 8.495, 0.0], [-8.495, 4.248, 0.0], [0.0, 0.0, 31.955]], "elements": ["Mo", "Mo", "Mo", "Mo", "Mo", "N", "N", "N", "N", "N", "Mo", "Mo", "Mo", "Mo", "Mo", "Mo", "Mo", "Mo", "Mo", "Mo", "N", "N", "N", "N", "N", "Mo", "Mo", "Mo", "Mo", "Mo", "Mo", "Mo", "Mo", "Mo", "Mo", "N", "N", "N", "N", "N", "Mo", "Mo", "Mo", "Mo", "Mo", "Mo", "Mo", "Mo", "Mo", "Mo", "N", "N", "N", "N", "N", "Mo", "Mo", "Mo", "Mo", "Mo", "Mo", "Mo", "Mo", "Mo", "Mo", "N", "N", "N", "N", "N", "Mo", "Mo", "Mo", "Mo", "Mo", "Mo", "Mo", "Mo", "Mo", "Mo", "N", "N", "N", "N", "N", "Mo", "Mo", "Mo", "Mo", "Mo", "Pb", "Pb", "Pb", "Pb", "Pb", "Pb", "Pb", "Pb", "Pb", "Pb", "Pb", "Pb", "Pb", "Pb", "Pb", "Pb", "Pb", "Pb", "Pb", "Pb", "Pb", "Pb", "Pb", "Pb", "Pb", "Pb", "Pb", "Pb", "Pb", "Pb", "Pb", "Pb"], "positions_angstrom": [[-4.236, 4.249, 5.77], [-4.236, 8.496, 5.77], [-8.483, 4.249, 5.77], [0.012, 4.249, 5.77], [0.012, 8.496, 5.77], [-4.248, 6.371, 5.5], [-4.248, 10.618, 5.5], [-0.001, 2.123, 5.5], [-0.001, 6.371, 5.5], [-0.001, 10.618, 5.5], [-2.124, 6.373, 5.861], [-2.124, 10.621, 5.861], [-6.372, 6.373, 5.861], [2.124, 6.373, 5.861], [-2.124, 2.125, 5.861], [-2.12, 4.246, 7.546], [-2.12, 8.494, 7.546], [-6.368, 4.246, 7.546], [-6.368, 8.494, 7.546], [2.127, 8.494, 7.546], [-4.248, 4.247, 7.765], [-4.248, 8.495, 7.765], [4.247, 8.495, 7.765], [-0.001, 4.247, 7.765], [-0.001, 8.495, 7.765], [-4.254, 6.371, 7.66], [-4.254, 10.619, 7.66], [-0.006, 2.124, 7.66], [-0.006, 6.371, 7.66], [-0.006, 10.619, 7.66], [-2.124, 6.372, 9.612], [-2.124, 10.619, 9.612], [-6.372, 6.372, 9.612], [2.124, 6.372, 9.612], [-2.124, 2.124, 9.612], [-2.124, 4.248, 9.722], [-2.124, 8.496, 9.722], [-6.372, 4.248, 9.722], [2.124, 4.248, 9.722], [2.124, 8.496, 9.722], [-4.248, 4.248, 9.832], [-4.248, 8.496, 9.832], [0.0, 0.0, 9.832], [0.0, 4.248, 9.832], [0.0, 8.496, 9.832], [-4.25, 6.376, 11.495], [-4.248, 10.621, 11.49], [0.003, 2.122, 11.495], [-0.003, 6.388, 11.501], [-4.244, 2.113, 11.498], [-2.132, 6.346, 11.71], [-2.127, 10.598, 11.703], [-6.376, 6.349, 11.721], [2.116, 6.348, 11.703], [-2.125, 2.105, 11.712], [-2.126, 4.231, 11.774], [-2.112, 8.477, 11.776], [-6.378, 4.242, 11.776], [2.127, 4.222, 11.778], [2.112, 8.483, 11.777], [-4.236, 4.237, 13.751], [-4.272, 8.479, 13.693], [4.256, 8.49, 13.701], [-0.022, 4.236, 13.756], [-0.004, 8.488, 13.667], [-4.264, 6.351, 13.577], [-4.253, 10.606, 13.559], [0.003, 2.117, 13.578], [-0.01, 6.351, 13.582], [-4.248, 2.118, 13.577], [-2.13, 6.317, 13.839], [-2.122, 10.64, 13.828], [-6.373, 6.348, 13.877], [2.121, 6.315, 13.828], [-2.12, 2.131, 13.842], [-2.132, 4.239, 15.696], [-2.101, 8.506, 15.546], [-6.402, 4.213, 15.629], [-6.353, 8.509, 15.626], [2.09, 8.463, 15.555], [-4.289, 4.254, 15.818], [-4.232, 8.482, 15.758], [-8.533, 4.2, 15.77], [0.017, 4.173, 15.828], [-0.01, 8.464, 15.741], [-4.183, 6.366, 15.644], [-4.241, 10.59, 15.606], [-0.05, 2.065, 15.646], [0.002, 6.29, 15.628], [0.008, 10.628, 15.624], [0.178, 12.675, 18.508], [2.074, 10.143, 17.892], [-3.108, 13.621, 18.358], [-2.206, 10.367, 17.849], [-2.065, 6.787, 17.864], [4.055, 12.765, 18.569], [-6.302, 10.791, 17.825], [-1.132, 16.054, 18.339], [1.949, 14.616, 21.026], [2.308, 10.988, 21.056], [-2.772, 16.176, 21.356], [-1.248, 13.086, 21.431], [-0.782, 9.711, 20.829], [1.004, 6.824, 20.889], [-4.469, 12.392, 20.985], [-3.999, 9.075, 20.863], [0.614, 12.055, 23.978], [1.676, 8.87, 23.978], [-3.633, 14.179, 23.978], [-2.572, 10.993, 23.978], [-1.51, 7.808, 23.978], [3.8, 13.117, 23.978], [-5.757, 9.931, 23.978], [-0.448, 15.241, 23.978], [1.676, 14.179, 26.455], [2.738, 10.993, 26.455], [-2.572, 16.303, 26.455], [-1.51, 13.117, 26.455], [-0.448, 9.931, 26.455], [0.614, 6.746, 26.455], [-4.695, 12.055, 26.455], [-3.633, 8.87, 26.455]]}, "structure_relaxed_by_DFT": {"cell_angstrom": [[4.248, 8.495, 0.0], [-8.495, 4.248, 0.0], [0.0, 0.0, 31.955]], "elements": ["Mo", "Mo", "Mo", "Mo", "Mo", "N", "N", "N", "N", "N", "Mo", "Mo", "Mo", "Mo", "Mo", "Mo", "Mo", "Mo", "Mo", "Mo", "N", "N", "N", "N", "N", "Mo", "Mo", "Mo", "Mo", "Mo", "Mo", "Mo", "Mo", "Mo", "Mo", "N", "N", "N", "N", "N", "Mo", "Mo", "Mo", "Mo", "Mo", "Mo", "Mo", "Mo", "Mo", "Mo", "N", "N", "N", "N", "N", "Mo", "Mo", "Mo", "Mo", "Mo", "Mo", "Mo", "Mo", "Mo", "Mo", "N", "N", "N", "N", "N", "Mo", "Mo", "Mo", "Mo", "Mo", "Mo", "Mo", "Mo", "Mo", "Mo", "N", "N", "N", "N", "N", "Mo", "Mo", "Mo", "Mo", "Mo", "Pb", "Pb", "Pb", "Pb", "Pb", "Pb", "Pb", "Pb", "Pb", "Pb", "Pb", "Pb", "Pb", "Pb", "Pb", "Pb", "Pb", "Pb", "Pb", "Pb", "Pb", "Pb", "Pb", "Pb", "Pb", "Pb", "Pb", "Pb", "Pb", "Pb", "Pb", "Pb"], "positions_angstrom": [[-4.236, 4.249, 5.77], [-4.236, 8.496, 5.77], [-8.483, 4.249, 5.77], [0.012, 4.249, 5.77], [0.012, 8.496, 5.77], [-4.248, 6.371, 5.5], [-4.248, 10.618, 5.5], [-0.001, 2.123, 5.5], [-0.001, 6.371, 5.5], [-0.001, 10.618, 5.5], [-2.124, 6.373, 5.861], [-2.124, 10.621, 5.861], [-6.372, 6.373, 5.861], [2.124, 6.373, 5.861], [-2.124, 2.125, 5.861], [-2.12, 4.246, 7.546], [-2.12, 8.494, 7.546], [-6.368, 4.246, 7.546], [-6.368, 8.494, 7.546], [2.127, 8.494, 7.546], [-4.248, 4.247, 7.765], [-4.248, 8.495, 7.765], [4.247, 8.495, 7.765], [-0.001, 4.247, 7.765], [-0.001, 8.495, 7.765], [-4.254, 6.371, 7.66], [-4.254, 10.619, 7.66], [-0.006, 2.124, 7.66], [-0.006, 6.371, 7.66], [-0.006, 10.619, 7.66], [-2.124, 6.372, 9.612], [-2.124, 10.619, 9.612], [-6.372, 6.372, 9.612], [2.124, 6.372, 9.612], [-2.124, 2.124, 9.612], [-2.124, 4.248, 9.722], [-2.124, 8.496, 9.722], [-6.372, 4.248, 9.722], [2.124, 4.248, 9.722], [2.124, 8.496, 9.722], [-4.248, 4.248, 9.832], [-4.248, 8.496, 9.832], [0.0, 0.0, 9.832], [0.0, 4.248, 9.832], [0.0, 8.496, 9.832], [-4.251, 6.376, 11.495], [-4.249, 10.62, 11.484], [0.002, 2.126, 11.496], [-0.002, 6.384, 11.488], [-4.247, 2.118, 11.488], [-2.129, 6.366, 11.722], [-2.122, 10.625, 11.71], [-6.372, 6.372, 11.738], [2.122, 6.369, 11.712], [-2.119, 2.13, 11.722], [-2.126, 4.246, 11.791], [-2.126, 8.488, 11.788], [-6.376, 4.259, 11.788], [2.123, 4.234, 11.786], [2.116, 8.5, 11.787], [-4.235, 4.24, 13.714], [-4.258, 8.497, 13.657], [4.259, 8.492, 13.672], [-0.014, 4.256, 13.719], [0.0, 8.494, 13.635], [-4.256, 6.366, 13.574], [-4.25, 10.62, 13.554], [0.007, 2.129, 13.577], [-0.008, 6.37, 13.565], [-4.242, 2.124, 13.563], [-2.132, 6.332, 13.845], [-2.122, 10.637, 13.818], [-6.372, 6.358, 13.888], [2.12, 6.338, 13.82], [-2.117, 2.144, 13.846], [-2.124, 4.242, 15.632], [-2.111, 8.51, 15.531], [-6.392, 4.239, 15.599], [-6.351, 8.507, 15.599], [2.106, 8.479, 15.535], [-4.258, 4.253, 15.776], [-4.238, 8.497, 15.707], [-8.504, 4.228, 15.728], [0.008, 4.214, 15.786], [-0.002, 8.483, 15.686], [-4.194, 6.366, 15.65], [-4.246, 10.614, 15.614], [-0.053, 2.101, 15.654], [0.026, 6.328, 15.633], [-0.026, 10.634, 15.628], [0.287, 12.793, 18.462], [1.993, 10.062, 17.936], [-3.128, 13.655, 18.368], [-2.177, 10.425, 17.867], [-1.985, 6.934, 17.949], [3.986, 12.702, 18.503], [-6.315, 10.8, 17.853], [-1.088, 16.098, 18.339], [1.94, 14.406, 20.998], [2.382, 10.915, 20.99], [-2.819, 16.214, 21.218], [-1.311, 13.126, 21.27], [-0.768, 9.789, 20.787], [0.902, 6.86, 20.861], [-4.496, 12.201, 20.932], [-3.919, 8.878, 20.978], [0.602, 12.074, 23.85], [1.664, 8.888, 23.85], [-3.646, 14.198, 23.85], [-2.584, 11.012, 23.85], [-1.522, 7.826, 23.85], [3.788, 13.136, 23.85], [-5.77, 9.95, 23.85], [-0.46, 15.26, 23.85], [1.664, 14.198, 26.327], [2.726, 11.012, 26.327], [-2.584, 16.322, 26.327], [-1.522, 13.136, 26.327], [-0.46, 9.95, 26.327], [0.602, 6.764, 26.327], [-4.708, 12.074, 26.327], [-3.646, 8.888, 26.327]]}, "work_of_adhesion_is_capped": "The calculated work to part is larger than the metal's own work of cohesion, so the work of adhesion is the latter. The work to part is the interface's, and a margin of under about 0.1 J/m² doesn't settle which would break first.", "notes_on_the_results": {"warnings": ["The first layer's atoms have moved sideways against one another by 0.9 Å in rms, so that layer has turned or rearranged under the rest of the film, and the results are for that structure. In PET-MAD this placing takes 1.30 J/m² to part, against a median of 1.29 for all 16."]}, "run_times": ["search of a film's placings with PET-MAD (122 atoms): 166 s on 16 vCPUs (AMD EPYC).", "r²SCAN+rVV10 relaxation of a slab, 5 runs (32 to 122 atoms): 79 to 1,088 s each on 16 vCPUs (AMD EPYC, Intel Xeon)."]}